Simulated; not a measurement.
{"formula": "Pt3Zn2Al", "space_group": "Cmmm", "property": "electric field gradients and quadrupole couplings", "method": {"name": "r²SCAN", "program": "dft", "known_error": "These runs use's own PAW data, which differ from the ground state's."}, "notes": ["The gradients are for atoms at rest. Vzz is the tensor's principal value of largest size. A coupling is the size of eQVzz/h, for the isotope's tabulated quadrupole moment Q (Stone, IAEA, INDC(NDS)-0833, 2021). A site's number counts its element's sites in the structure's order.", "Spin–orbit coupling is left out, which can move the gradients at and beside Pt. In our tests it moved some heavy elements' by next to nothing, and Bi's in Bi₂Se₃ by over half."], "caution": "Some of these results are doubtful; see the notes after them.", "values": {"sites": {"Pt1": {"Vzz_1e21_V_per_m2": 15.9, "asymmetry": 0.11, "Vzz_axis": "along c"}, "Pt2": {"Vzz_1e21_V_per_m2": 16.7, "asymmetry": 0.08, "Vzz_axis": "along c"}, "Zn1": {"Vzz_1e21_V_per_m2": 2.48, "asymmetry": 0.98, "isotope": "67Zn", "quadrupole_coupling_size_MHz": 7.3, "highest_NQR_line_MHz": 1.94}, "Zn2": {"Vzz_1e21_V_per_m2": -2.28, "asymmetry": 0.71, "isotope": "67Zn", "quadrupole_coupling_size_MHz": 6.74, "highest_NQR_line_MHz": 1.87}, "Zn3": {"Vzz_1e21_V_per_m2": -2.07, "asymmetry": 0.57, "isotope": "67Zn", "quadrupole_coupling_size_MHz": 6.12, "highest_NQR_line_MHz": 1.74}, "Al": {"Vzz_1e21_V_per_m2": -0.95, "asymmetry": 0.51, "isotope": "27Al", "quadrupole_coupling_size_MHz": 3.38, "highest_NQR_line_MHz": 0.97}}}, "structure": {"cell": {"a": 4.014, "b": 12.06, "c": 7.04}, "sites": [["Pt", "4k", 0, 0, 0.2505], ["Pt", "8n", 0, 0.3322, 0.2615], ["Zn", "2b", 0.5, 0, 0], ["Zn", "2c", 0.5, 0, 0.5], ["Zn", "4i", 0, 0.1687, 0], ["Al", "4j", 0, 0.1631, 0.5]], "relaxed_in": "r²SCAN", "starting_structure": "a calculated one from the Alexandria database"}, "ground_state": {"method": "r²SCAN", "program": "dft", "energy_above_hull_meV_per_atom": 4, "magnetic_order": "none"}, "notes_on_the_results": {"notes": ["By Löwdin's projections in the DFT code, Pt1's d orbitals hold 9.22 electrons, and dxy + dx²−y² − (dxz + dyz)/2 − dz² is −0.06, with z along the axis of Vzz; Pt2's d orbitals hold 9.19 electrons, and dxy + dx²−y² − (dxz + dyz)/2 − dz² is −0.06, with z along the axis of Vzz. These counts move charge from anions to cations, so they compare only between sites with like neighbours, and to about 0.03 electron. A positive imbalance makes Vzz more positive, but uneven p orbitals, which aren't counted, often outweigh it.", "The gradient at Pt1 and Pt2 is what is left of large parts that cancel.", "At Zn1, Zn2, Zn3 and Al, a coarser mesh of k-points may change the gradient by up to a quarter, or by 0.04 × 10²¹ V/m² where it is small.", "We haven't compared a gradient at Pt1 and Pt2 with measurement, so the known error doesn't cover it.", "Where the asymmetry is near 1, Vzz's sign and axis say little."]}, "run_times": {"this_property": ["r²SCAN single point with electric field gradients (12 atoms, 1,120 k-points): 46 s on 4 vCPUs (Intel Xeon).", "r²SCAN single point with electric field gradients on a coarser k-mesh as a check (12 atoms, 480 k-points): 31 s on 4 vCPUs (Intel Xeon).", "r²SCAN single point (12 atoms, 480 k-points): 47 s on 4 vCPUs (AMD EPYC).", "Together these used 8.3 vCPU-minutes."]}}